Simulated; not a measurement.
{"formula": "CeCu2Si2", "space_group": "I4/mmm", "property": "the elastic constants, and the bulk, shear and Young's moduli", "method": {"name": "small strains, starting from the crystal as relaxed in optB88-vdW", "program": "VASP 6.6.1", "run_in": "optB88-vdW", "as_run": ["VASP strained the relaxed crystal, in optB88-vdW."], "in_general": "The cell is strained slightly along each independent direction, its atoms are relaxed, and the elastic constants are read from the stresses, in the ground state's own method and magnetic order. The moduli are Hill's means for a dense polycrystal at 0 K. They say how a perfect crystal gives at first, and nothing of when it yields or breaks. Our DFT code, VASP or ABINIT gives the forces and stresses, and our own scripts fit the constants to them. Outside our DFT code they also relax the atoms, and they correct VASP's stress for its cutoff."}, "notes": ["VASP strained the relaxed crystal, in optB88-vdW."], "structure": {"cell": {"a": 4.104, "c": 9.831}, "sites": [["Ce", "2a", 0, 0, 0], ["Cu", "4d", 0, 0.5, 0.25], ["Si", "4e", 0, 0, 0.3793]], "relaxed_in": "optB88-vdW", "starting_structure": "a measured one from the Crystallography Open Database"}, "values": {"bulk_modulus_in_GPa": 110, "shear_modulus_in_GPa": 70, "Young's_modulus_in_GPa": 174}, "notes_on_the_results": {"notes": ["Elastic constants in GPa (atoms relaxed under strains of about 2%, x along a and y in the plane of a and b): C₁₁ = 201, C₁₂ = 49.4, C₁₃ = 78.6, C₃₃ = 180, C₄₄ = 85.9, C₆₆ = 62.3.", "A polycrystal, by Hill's mean: bulk modulus 110 GPa, shear modulus 70.2 GPa, Young's modulus 174 GPa, Poisson's ratio 0.24."]}, "run_times": {"this_calculation": ["The learned potential PET-OMat, finite-difference Hessian to precondition DFT's relaxation, 5 runs (10 atoms): 7 to 8 s each on 4 vCPUs (Intel Xeon), summing to 38 s.", "VASP, optB88-vdW relaxation in a fixed cell for the elastic constants, 5 runs (10 atoms, 1,176 k-points, spin-polarised): from 15 min (2 steps) to 73 min (3 steps) on 16 vCPUs, summing to 3.3 h.", "Together these used 52 vCPU-hours."]}}